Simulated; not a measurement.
{"subject": "A step of wet etching: the Ge–Si bond of Ge(SiH₃)F₂–SiH₃, attacked in water by H₂O₂, as an oxidant, with 3 further water molecules", "context": "The cluster is a free molecule that stands for one site of SiGe, with no lattice to hold it. The etchant is met in peroxide baths. Clusters and etchants are crossed systematically, so this needn't be a workable etch, and one step's rate isn't a film's etch rate.", "cluster_smiles": "[F][Ge:1]([F])([SiH3])[SiH3:2]", "etchant_smiles": "[OH:3][OH:4]", "numbered_atoms": "1 is the centre, 2 leaves it, and 3 or an atom like it attacks, and parts from 4. Protons on N, O, S and halogens are free to move, so the names are of the starting forms.", "total_charge": 0, "method": {"search": "A learned potential (OrbMol-v2), with a correction for the solvent that we fitted to DFT, searched at random for the complexes, intermediates and saddles, with protons passing directly or by way of the other molecules. It kept only paths on which the named etchant breaks the named bond, though a water may bind the centre too, and which leave the cluster's other bonds whole. So an attack by another of the molecules, on another bond or on a capping group may be faster. Most of that search ran on a quicker network that we taught to copy the potential, which then refined the lowest. A further search sought only a 1,2-shift, in which the oxidant's O binds one end of the bond, and the other end moves on to it as the oxidant splits. All structures are closed shells, so no path by way of radicals, or of the solid's own electrons and holes, was searched.", "structures_and_vibrations": "B3LYP-D4 in PySCF, in a C-PCM continuum of water with SMD's radii (but at least 2 Å for metals), then converged the lowest candidates, followed each saddle downhill to both its ends by relaxations in short steps, and gave the vibrations, by differences of its forces. Its basis is def2-SVP on H to F, and def2-TZVP on heavier atoms without the main groups' f functions, with diffuse functions on N, chalcogens and halogens. Every structure, vibration and energy here is from DFT or beyond. ", "energies": "Final energies are single points by PySCF, in the def2-TZVPD basis with density fitting, in SMD's continuum of water at 25 °C, with SMD18's radii for Br and I and at least 2 Å for each metal. Elements past Kr have def2's scalar-relativistic core potentials, and there is no other relativity, no spin–orbit coupling and no counterpoise correction. The second continuum is C-PCM, with 1.2 times the van der Waals radii (1.32 Å for H, and at least 2.4 Å for metals) and no surface tensions. The values in a vacuum are on the same structures. There most ions with two or more negative charges don't bind their last electrons, which only the basis holds in. CCSD(T) is a composite estimate of its basis limit in a vacuum, with ωB97M-V's solvation energy added: Hartree–Fock in quadruple zeta, MP2's correlation extrapolated from triple and quadruple zeta (both by PySCF), and Psi4's DLPNO-CCSD(T) less its local MP2 in triple zeta, with its normal cut-offs, but for a tight one on pairs and looser ones on triples. The bases are jun-cc-pV(n+d)Z for H, B to F and Al to Cl, cc-pwCVnZ for the d block, and aug-cc-pwCVnZ less its highest diffuse shell for the heavier p block, with core potentials from Cu on. The d block's outer cores and the heavier p block's d shells are correlated, and other cores are frozen. On 14 small reactions of ours, the local approximation was 0.014 eV (0.6% of their mean size) from canonical CCSD(T) on average, and at most 0.04 eV (3%), and bound every complex a little too weakly.", "charges_and_bond_orders": "Charges, Wiberg's bond orders (both in intrinsic atomic orbitals) and frontier levels are ωB97M-V's in SMD. Atoms are numbered by their lines in that point's own structure, and angles are in degrees.", "free_energies": "A free energy adds to each method's energy the zero-point and thermal terms of a rigid rotor and harmonic oscillator, with Grimme's free-rotor entropy for soft modes, at 1 mol/L. Each state is the lowest arrangement that was found for it, with no symmetry number or entropy of conformers, so values are for one bond. Changes of conformer and of hydrogen bonds, the moves of protons away from an intermediate's centre or within the reactants' and products' complexes, and a metal's uptake of water are all taken to be fast.", "barriers_and_rates": "The barrier is the largest rise in free energy along the path, from the separate reactants, their complex, or any intermediate that is reached before that rise's top. B3LYP-D4, with estimated thermal terms, judges which minima off the path are so reached. But where such a minimum seemed deep enough to raise the barrier, and its way in lay within about 30 kJ/mol of that top, ωB97M-V at 25 °C settles it for all methods. Every method's barrier is along the path that is lowest by ωB97M-V, which needn't be its own lowest. Rates are Eyring's, with no tunnelling or recrossing. The continuum is that of pure water at 25 °C at every temperature, which is a rough stand-in for a hot or concentrated bath, and its own entropy is counted in the energy. Bringing molecules together costs a gas's entropy here, so a barrier from the separate reactants probably grows too fast with temperature, by roughly 15 kJ/mol in 100 K, and these rates give no reliable activation energy."}, "known_errors": "These calculations missed their check against measurements, in every method. On 31 measured rates of molecules in water, ωB97M-V's barriers are 13 kJ/mol (17%) off on average, which is over a hundredfold in rate. It orders 49 of 53 clearly different pairs of molecules' rates rightly, but its differences are about as far off as the measured ones are large. Against 19 etch rates of Si, Ge and their compounds, each taken as one site's barrier, it's 27 kJ/mol (30%) off, and orders only 16 of 21 clear pairs rightly, so it doesn't predict selectivities. Its 22 activation energies are 30 kJ/mol (51%) too low on average. No molecule tested an oxidation, fluoride's attack on Si, or any bond of Si or Ge but Si–O, and nothing tested HfO₂, ZrO₂, a low-k film or any III–V compound but AlN. For bonds of Ge, ωB97M-V rightly makes SiGe slower than Si in TMAH, but with a barrier 40 kJ/mol (46%) too high. That of Ge in H₂O₂ is 57 (83%) too high, which wrongly makes it slower than Si there, though it really etches far faster. In our oxidations by peroxides, ωB97M-V is on average 14 kJ/mol (about 12% of the barrier) above CCSD(T) at 100 highest saddles whose O–O is over 1.7 Å, by up to 49, but on average level with it at 292 shorter ones. So a barrier with a long O–O is probably too high, and its choice between two mechanisms with unlike O–O lengths is unreliable. The products' complex is the lowest oxidised form that was found, which may lie further steps beyond the last saddle. In our own tests, three new searches in place of the one, with an earlier and less thorough way of following them up, moved 102 barriers by 4 kJ/mol (6%) on average, 13 of them by over 10, and by at most 26. Converging and vibrating the structures again in a triple-zeta basis on every atom moved 21 smaller cases' barriers by 1.2 kJ/mol (1.4%) on average, and by at most 4. The forces leave out the grid's response. Adding it, on a finer grid, moved 34 structures' free energies by 0.3 kJ/mol on average (0.4% of a typical barrier), and by at most 3.", "separate_reactants": {"about": "The zero of every level is the cluster alone at 1 mol/L, and the etchant together with its waters at 1 mol/L, each in the continuum.", "cluster": {"centre": "Ge2", "centre's_charge": 0.97, "centre's_neighbours": [{"atoms": "Ge2–Si5", "group": "SiH₃, which leaves", "length_ang": 2.411, "bond_order": 0.93, "charge": 0.45}, {"atoms": "Ge2–F1", "group": "F", "length_ang": 1.804, "bond_order": 0.61, "charge": -0.59, "hydrogen_bonds_accepted": 0, "angle_from_the_leaving_atom": 105}, {"atoms": "Ge2–F3", "group": "F", "length_ang": 1.803, "bond_order": 0.61, "charge": -0.59, "hydrogen_bonds_accepted": 0, "angle_from_the_leaving_atom": 105}, {"atoms": "Ge2–Si4", "group": "SiH₃", "length_ang": 2.412, "bond_order": 0.93, "charge": 0.45, "angle_from_the_leaving_atom": 132}], "highest_filled_eV": -9.785, "lowest_empty_eV": 0.693}, "etchant_with_its_waters": {"molecules": "H₂O₂ + 3 H₂O", "highest_filled_eV": -10.452}}, "mechanism": "oxidation in several steps", "lowest_path_found": [{"point": "the reactants' complex", "molecules": "GeSi₂H₆F₂ + H₂O₂ + 3 H₂O", "free_energy_at_25_C_kJ_per_mol": {"ωB97M-V": 22.6, "PBE0-D3(BJ)": 26.1, "r²SCAN-D4": 20.1, "LC-ωPBE-D3(BJ)": 27.8, "ωB97M-V in C-PCM": 20.1}, "energy_without_thermal_terms_by_ωB97M-V_kJ_per_mol": -36.0, "centre": "Ge2", "centre's_charge": 0.93, "centre's_neighbours": [{"atoms": "Ge2–Si5", "group": "SiH₃, which leaves", "length_ang": 2.409, "bond_order": 0.93, "charge": 0.45}, {"atoms": "Ge2–F1", "group": "F", "length_ang": 1.819, "bond_order": 0.58, "charge": -0.57, "hydrogen_bonds_accepted": 1, "angle_from_the_leaving_atom": 109}, {"atoms": "Ge2–F3", "group": "F", "length_ang": 1.826, "bond_order": 0.56, "charge": -0.62, "hydrogen_bonds_accepted": 0, "angle_from_the_leaving_atom": 103}, {"atoms": "Ge2–Si4", "group": "SiH₃", "length_ang": 2.413, "bond_order": 0.93, "charge": 0.45, "angle_from_the_leaving_atom": 132}]}, {"point": "saddle 1", "what": "Between the two ends of its descents, Si5–O8 forms, Ge2–Si5 breaks and H20 moves from O8 to O9.", "unstable_mode_per_cm": "412i", "that_mode_mostly_changes": ["O8–H20", "O9–H20"], "free_energy_at_25_C_kJ_per_mol": {"ωB97M-V": 52.4, "PBE0-D3(BJ)": 52.6, "r²SCAN-D4": 49.5, "LC-ωPBE-D3(BJ)": 66.4, "ωB97M-V in C-PCM": 60.2}, "energy_without_thermal_terms_by_ωB97M-V_kJ_per_mol": 4.9, "centre": "Ge2", "centre's_charge": 0.69, "centre's_neighbours": [{"atoms": "Ge2–Si5", "group": "SiH₃(O), which leaves", "length_ang": 2.845, "bond_order": 0.44, "charge": 0.83}, {"atoms": "Ge2–F1", "group": "F", "length_ang": 1.866, "bond_order": 0.56, "charge": -0.64, "hydrogen_bonds_accepted": 0, "angle_from_the_leaving_atom": 113}, {"atoms": "Ge2–F3", "group": "F", "length_ang": 1.901, "bond_order": 0.51, "charge": -0.6, "hydrogen_bonds_accepted": 1, "angle_from_the_leaving_atom": 106}, {"atoms": "Ge2–Si4", "group": "SiH₃", "length_ang": 2.476, "bond_order": 0.94, "charge": 0.34, "angle_from_the_leaving_atom": 143}], "other_changing_bonds": [{"atoms": "Si5–O8", "length_ang": 1.782, "bond_order": 0.5}, {"atoms": "O8–H20", "length_ang": 1.254, "bond_order": 0.37}, {"atoms": "O9–H20", "length_ang": 1.163, "bond_order": 0.46}]}, {"point": "intermediate 1", "what": "an intermediate with the bond broken and nothing in its place", "molecules": "GeSiH₃F₂⁻ + SiH₄O + H₂O₂ + H₃O⁺ + H₂O", "free_energy_at_25_C_kJ_per_mol": {"ωB97M-V": 29.7, "PBE0-D3(BJ)": 39.6, "r²SCAN-D4": 32.2, "LC-ωPBE-D3(BJ)": 57.8, "ωB97M-V in C-PCM": 36.4}, "energy_without_thermal_terms_by_ωB97M-V_kJ_per_mol": -31.0, "centre": "Ge2", "centre's_charge": 0.52, "centre's_neighbours": [{"atoms": "Ge2–Si5", "group": "SiH₃(O), which leaves", "length_ang": 4.227, "bond_order": 0, "charge": 1.02}, {"atoms": "Ge2–F1", "group": "F", "length_ang": 1.949, "bond_order": 0.49, "charge": -0.59, "hydrogen_bonds_accepted": 1, "angle_from_the_leaving_atom": 87}, {"atoms": "Ge2–F3", "group": "F", "length_ang": 1.934, "bond_order": 0.51, "charge": -0.59, "hydrogen_bonds_accepted": 1, "angle_from_the_leaving_atom": 92}, {"atoms": "Ge2–Si4", "group": "SiH₃", "length_ang": 2.513, "bond_order": 0.97, "charge": 0.33, "angle_from_the_leaving_atom": 176}]}, {"point": "saddle 2", "what": "Between the two ends of its descents, Ge2–O7 forms, O6–O7 breaks and H23 moves from O10 to O6.", "unstable_mode_per_cm": "429i", "that_mode_mostly_changes": ["O6–O7", "Ge2–O7"], "free_energy_at_25_C_kJ_per_mol": {"ωB97M-V": 74.1, "PBE0-D3(BJ)": 72.1, "r²SCAN-D4": 43.7, "LC-ωPBE-D3(BJ)": 110.5, "ωB97M-V in C-PCM": 80.1}, "energy_without_thermal_terms_by_ωB97M-V_kJ_per_mol": 28.9, "centre": "Ge2", "centre's_charge": 0.59, "centre's_neighbours": [{"atoms": "Ge2–Si5", "group": "SiH₃(O), which leaves", "length_ang": 4.388, "bond_order": 0, "charge": 1.03}, {"atoms": "Ge2–F1", "group": "F", "length_ang": 1.873, "bond_order": 0.56, "charge": -0.64, "hydrogen_bonds_accepted": 0, "angle_from_the_leaving_atom": 146}, {"atoms": "Ge2–F3", "group": "F", "length_ang": 1.928, "bond_order": 0.49, "charge": -0.6, "hydrogen_bonds_accepted": 1, "angle_from_the_leaving_atom": 54}, {"atoms": "Ge2–Si4", "group": "SiH₃", "length_ang": 2.516, "bond_order": 0.92, "charge": 0.3, "angle_from_the_leaving_atom": 87}, {"atoms": "Ge2–O7", "group": "OH(O)", "length_ang": 2.609, "bond_order": 0.17, "charge": -0.41, "hydrogen_bonds_accepted": 0, "angle_from_the_leaving_atom": 74}], "other_changing_bonds": [{"atoms": "O6–O7", "length_ang": 1.589, "bond_order": 0.87}, {"atoms": "O6–H23", "length_ang": 1.548, "bond_order": 0.17}, {"atoms": "O10–H23", "length_ang": 1.025, "bond_order": 0.66}], "other_imaginary_modes_counted_as_real_per_cm": ["11i"]}, {"point": "the products' complex", "molecules": "GeSi₂H₈O₂F₂ + 3 H₂O", "free_energy_at_25_C_kJ_per_mol": {"ωB97M-V": -433.5, "PBE0-D3(BJ)": -411.0, "r²SCAN-D4": -430.9, "LC-ωPBE-D3(BJ)": -426.9, "ωB97M-V in C-PCM": -434.8}, "energy_without_thermal_terms_by_ωB97M-V_kJ_per_mol": -495.4, "centre": "Ge2", "centre's_charge": 1.38, "centre's_neighbours": [{"atoms": "Ge2–Si5", "group": "SiH₃(O), which leaves", "length_ang": 3.126, "bond_order": 0, "charge": 1.01}, {"atoms": "Ge2–F1", "group": "F", "length_ang": 1.787, "bond_order": 0.6, "charge": -0.59, "hydrogen_bonds_accepted": 0}, {"atoms": "Ge2–F3", "group": "F", "length_ang": 1.869, "bond_order": 0.49, "charge": -0.64, "hydrogen_bonds_accepted": 0}, {"atoms": "Ge2–Si4", "group": "SiH₃", "length_ang": 2.392, "bond_order": 0.91, "charge": 0.45}, {"atoms": "Ge2–O6", "group": "O(Si)", "length_ang": 1.806, "bond_order": 0.7, "charge": -0.96, "hydrogen_bonds_accepted": 1}, {"atoms": "Ge2–O7", "group": "OH₂", "length_ang": 2.088, "bond_order": 0.37, "charge": -0.72, "hydrogen_bonds_accepted": 0}], "imaginary_modes_counted_as_real_per_cm": ["126i"]}], "barrier": {"at_25_C_kJ_per_mol": {"ωB97M-V": 74.1, "PBE0-D3(BJ)": 72.1, "r²SCAN-D4": 49.5, "LC-ωPBE-D3(BJ)": 110.5, "ωB97M-V in C-PCM": 80.1}, "range_over_the_methods_kJ_per_mol": 61.0, "that_range_as_percent_of_ωB97M-V's_barrier": 82, "by_ωB97M-V_it_runs": "from the separate reactants to saddle 2", "its_parts_by_ωB97M-V_kJ_per_mol": {"energy_in_a_vacuum": 34.0, "the_continuum": -5.1, "zero_point_energy": -2.1, "thermal_enthalpy": 1.0, "minus_T_times_entropy": 46.3}, "the_same_rise_by_the_structures'_B3LYP-D4_kJ_per_mol": 52.7}, "rates": [{"celsius": 25, "barrier_by_ωB97M-V_kJ_per_mol": 74.1, "log10_of_the_rate_per_second_with_1_mol_per_L_of_etchant": {"ωB97M-V": -0.2, "PBE0-D3(BJ)": 0.2, "r²SCAN-D4": 4.1, "LC-ωPBE-D3(BJ)": -6.6, "ωB97M-V in C-PCM": -1.2}, "log10_of_the_dilute_rate_constant_from_the_separate_reactants_by_ωB97M-V_L_per_mol_s": -0.2}, {"celsius": 80, "barrier_by_ωB97M-V_kJ_per_mol": 83.6, "log10_of_the_rate_per_second_with_1_mol_per_L_of_etchant": {"ωB97M-V": 0.5, "PBE0-D3(BJ)": 0.8, "r²SCAN-D4": 4.1, "LC-ωPBE-D3(BJ)": -4.9, "ωB97M-V in C-PCM": -0.4}}], "net_reaction": {"about": "That bond's reaction with the neutral reagent, between separate molecules in the continuum with no explicit water, each at 1 mol/L but for water, which is pure. The path's own products may differ from these, as by taking up water. Against eight measured equilibria, ωB97M-V's net reactions are 28 kJ/mol (109%) too favourable for the four in which HF replaces a borate's OH, and 6 (47%) off on average for the rest.", "smiles": "OO + [F][Ge]([F])([SiH3])[SiH3] >> O + [F][Ge]([F])([SiH3])[O][SiH3]", "free_energy_at_25_C_kJ_per_mol": {"ωB97M-V": -449.4, "PBE0-D3(BJ)": -427.8, "r²SCAN-D4": -440.8, "LC-ωPBE-D3(BJ)": -443.6, "CCSD(T)": -458.8, "ωB97M-V in C-PCM": -450.9}, "energy_without_thermal_terms_by_ωB97M-V_kJ_per_mol": -465.0}, "other_saddles_or_held_points": {"about": "These are the structures' own B3LYP-D4 energies, with no thermal terms, above the reactants' complex. None is on the paths above.", "list": [{"between": ["the products' complex", "an intermediate with the bond broken and nothing in its place"], "is_a_saddle": true, "energy_kJ_per_mol": 33.3, "changing_bonds_ang": ["Ge–O 2.58", "O–O 1.60", "O–H 1.50", "O–H 1.04"]}, {"between": ["intermediate 1", "an intermediate with the bond whole"], "is_a_saddle": true, "energy_kJ_per_mol": 37.2, "changing_bonds_ang": ["Ge–Si 2.77", "O–H 1.23", "O–H 1.19"]}, {"between": ["the reactants' complex", "an intermediate with the bond whole"], "is_a_saddle": true, "energy_kJ_per_mol": 43.3, "changing_bonds_ang": ["Ge–Si 2.56", "Si–O 1.94", "O–H 1.23", "O–H 1.19"]}, {"between": ["the products' complex", "an intermediate with the bond broken and nothing in its place"], "is_a_saddle": true, "energy_kJ_per_mol": 50.9, "changing_bonds_ang": ["Ge–O 2.68", "O–O 1.62", "O–H 1.56", "O–H 1.03"]}, {"between": ["an intermediate with the bond whole", "an intermediate with the bond broken and nothing in its place"], "is_a_saddle": true, "energy_kJ_per_mol": 68.2, "changing_bonds_ang": ["Ge–Si 2.53", "Si–O 1.84"]}, {"between": ["the products' complex", "an adduct"], "is_a_saddle": true, "energy_kJ_per_mol": 76.4, "changing_bonds_ang": ["Ge–Si 2.49", "Ge–O 1.96", "Si–O 2.38", "O–O 1.63", "O–H 1.04", "O–H 1.51"]}, {"between": ["the reactants' complex", "the products' complex"], "is_a_saddle": true, "energy_kJ_per_mol": 102.5, "changing_bonds_ang": ["Ge–Si 2.49", "Ge–O 1.92", "Ge–O 3.13", "Si–O 2.59", "O–O 1.68", "O–H 1.06", "O–H 1.44"]}]}, "starts_in_the_search": 15312, "doubts": ["Some of these results are doubtful; see the notes after them."], "series": ["Ge–SiH₃, with F or SiH₃ on the centre, in which what changes is the number of SiH₃ groups on the centre", "Ge(SiH₃)–SiH₃, with H or F on the centre, in which what changes is the number of F groups on the centre", "Ge(SiH₃)–SiH₃, with OH or F on the centre, in which what changes is the number of F groups on the centre", "MF₂ with two M′H₃ groups, one of which leaves, in which what changes is the elements M and M′", "Ge(SiH₃)F₂–SiH₃ with each etchant"], "structures_ang": {"the separate cluster": ["F -0.388 0.747 -2.082", "Ge -0.264 -0.148 -0.521", "F -1.171 -1.633 -0.996", "Si -1.707 1.020 1.019", "Si 2.043 -0.828 -0.354", "H -3.036 1.134 0.375", "H -1.114 2.354 1.272", "H -1.778 0.223 2.265", "H 2.376 -1.550 -1.605", "H 2.866 0.393 -0.201", "H 2.173 -1.712 0.828"], "the reactants' complex": ["F -0.170 -1.498 -0.969", "Ge 1.571 -0.982 -0.859", "F 2.167 -2.339 -1.926", "Si 1.932 0.953 -2.255", "Si 2.429 -1.589 1.309", "O 0.509 0.857 0.740", "O -0.146 1.989 0.140", "O -1.281 0.087 2.515", "O -1.983 0.526 -1.225", "O -3.551 0.169 1.008", "H 0.644 1.376 -2.847", "H 2.538 2.027 -1.439", "H 2.872 0.523 -3.319", "H 1.300 -1.645 2.265", "H 3.084 -2.913 1.191", "H 3.411 -0.555 1.709", "H -0.149 0.559 1.445", "H -2.258 0.751 -2.127", "H -1.375 0.725 3.240", "H -2.149 0.108 2.034", "H -1.429 -0.277 -1.301", "H -0.843 1.561 -0.426", "H -3.109 0.269 0.133", "H -4.014 -0.681 0.963"], "saddle 1": ["F 2.984 -1.345 2.017", "Ge 1.165 -0.935 1.955", "F 1.483 0.939 1.930", "Si 0.812 -1.011 4.405", "Si -0.036 -1.568 -0.545", "O -1.268 1.882 0.400", "O -0.281 2.718 1.040", "O -0.713 -1.826 -2.173", "O -1.159 0.028 -3.659", "O -0.494 2.147 -2.255", "H 1.882 -0.283 5.148", "H -0.492 -0.391 4.783", "H 0.789 -2.412 4.919", "H -1.269 -1.314 0.224", "H 0.807 -0.425 -0.939", "H 0.605 -2.881 -0.336", "H -1.015 1.953 -0.553", "H 0.376 2.055 1.373", "H -1.368 -2.535 -2.292", "H -0.946 -0.877 -2.959", "H -0.593 -0.036 -4.447", "H -0.896 0.873 -3.171", "H -0.844 2.982 -2.610", "H 0.472 2.260 -2.256"], "intermediate 1": ["F -0.186 -0.729 -2.133", "Ge 1.116 0.671 -1.754", "F 1.650 -0.227 -0.126", "Si 2.870 -0.569 -3.058", "Si -2.024 2.706 0.212", "O 0.491 -0.388 2.936", "O 0.684 0.734 2.063", "O -1.803 -1.078 -0.229", "O -1.698 1.234 0.927", "O -0.536 -2.500 1.446", "H 2.656 -0.486 -4.536", "H 4.245 -0.031 -2.817", "H 2.924 -2.025 -2.722", "H -2.453 2.447 -1.181", "H -0.812 3.555 0.240", "H -3.123 3.374 0.950", "H 1.333 -0.439 3.426", "H 1.092 0.330 1.241", "H -1.187 -0.975 -1.027", "H -1.317 -1.699 0.448", "H -0.846 1.122 1.430", "H -1.837 -0.161 0.211", "H -1.116 -3.031 2.014", "H -0.121 -1.832 2.040"], "saddle 2": ["F -3.610 1.743 -1.370", "Ge -2.630 0.586 -0.270", "F -1.198 1.863 -0.080", "Si -3.678 1.392 1.871", "Si 1.087 0.014 1.991", "O 0.150 -1.137 -2.889", "O -0.964 -0.584 -1.900", "O 3.545 -2.177 -0.656", "O 1.090 0.817 0.529", "O 2.162 -0.213 -1.582", "H -5.048 0.835 2.086", "H -2.866 0.979 3.055", "H -3.801 2.880 1.929", "H -0.179 -0.741 2.152", "H 1.234 0.975 3.111", "H 2.244 -0.907 1.950", "H -0.051 -0.610 -3.685", "H -1.540 -1.372 -1.861", "H 3.439 -2.174 0.311", "H 2.730 -0.995 -1.244", "H 0.244 1.275 0.264", "H 4.500 -2.083 -0.803", "H 1.394 -0.588 -2.148", "H 1.744 0.222 -0.760"], "the products' complex": ["F 0.753 0.483 -2.658", "Ge 0.589 -0.521 -1.189", "F 2.314 -1.182 -1.476", "Si -0.392 -2.700 -1.098", "Si 2.671 0.978 0.596", "O 1.141 0.442 0.235", "O -1.250 0.456 -1.045", "O -0.348 -0.365 2.470", "O -2.664 -0.327 1.053", "O -0.815 3.079 -0.818", "H -1.860 -2.594 -0.959", "H 0.216 -3.370 0.075", "H -0.014 -3.384 -2.355", "H 3.314 1.591 -0.590", "H 3.522 -0.120 1.114", "H 2.506 2.002 1.655", "H 0.203 -0.073 1.710", "H -1.141 1.446 -0.955", "H -1.893 -0.438 1.667", "H -0.004 -1.241 2.703", "H -1.824 0.160 -0.273", "H -3.022 -1.219 0.924", "H -1.604 3.644 -0.828", "H -0.397 3.254 0.041"]}, "notes_on_the_results": {"doubts": ["For the products' complex: a further imaginary mode of 126i cm⁻¹ remained, though it was pushed along that mode and relaxed again."]}, "run_times": ["search by a learned potential (OrbMol-v2) plus a model of solvation, 3 runs (24 atoms): 332 to 682 s each on 32 vCPUs (AMD EPYC).", "convergence of saddles, with the descents to their ends, by B3LYP-D4 in C-PCM water, in PySCF, 13 runs (24 atoms): 472 to 1,219 s each on 8 vCPUs (AMD EPYC, Intel Xeon).", "relaxation of the lowest candidates by B3LYP-D4 in C-PCM water, in PySCF, 4 runs (24 atoms): 114 to 404 s each on 8 vCPUs (AMD EPYC).", "vibrations by B3LYP-D4 in C-PCM water, in PySCF, 6 runs (12 to 24 atoms): 148 to 795 s each on 16 vCPUs (AMD EPYC).", "def2-TZVPD single points in PySCF, in four functionals in SMD water, and in ωB97M-V also in C-PCM and a vacuum, 14 runs (3 to 24 atoms): 18 to 1,199 s each on 4 vCPUs (AMD EPYC, Intel Xeon).", "search by a learned potential (OrbMol-v2) plus a model of solvation, 4 runs (11 to 13 atoms): 32 to 167 s each on 16 vCPUs (AMD EPYC, Intel Xeon).", "relaxation of the lowest candidates by B3LYP-D4 in C-PCM water, in PySCF, 5 runs (3 to 13 atoms): 17 to 378 s each on 4 vCPUs (AMD EPYC, Intel Xeon).", "vibrations by B3LYP-D4 in C-PCM water, in PySCF, 4 runs (3 to 13 atoms): 7 to 208 s each on 4 vCPUs (AMD EPYC, Intel Xeon).", "search by a learned potential (OrbMol-v2) plus a model of solvation, 2 runs (3 to 4 atoms): 10 to 60 s each on 4 vCPUs (AMD EPYC)."]}